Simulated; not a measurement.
{"formula": "Pd4In3Al", "space_group": "P4/mmm", "property": "orbital make-up of the electronic states", "method": {"name": "r²SCAN, with Löwdin's projections of the states", "program": "our DFT code", "known_error": "In our tests on 61 crystals, our DFT code and VASP agreed within 0.05 eV on a centre and 1 point on a share nine times in ten, but another choice of orbitals often changes a share by 10 to 60% of itself, and typically moves a centre by 0.1 eV, or by 0.3 for an early metal's d and 0.7 for a metal's p."}, "notes": ["Our DFT code projects the states on free atoms' orbitals, made orthogonal by Löwdin's method, and our own script averages over energy, so counts and shares are approximate.", "A shell's centre is the mean energy of the middle 80% of its filled states, over all its element's atoms, and its marks are the means around their 10% and 90% points. Its count includes its share of the bonds, so a formally empty shell has one too.", "Energies are from the Fermi level, and states are counted down to −12 eV, or −17 for In 5s, In 5p and Al 3p. A shell may have gaps between its marks, so its centre is a mean and needn't be a level. Weight in a distant band can pull a mark far out, and the centre too.", "Densities of states are of both spins, and are converged to about 5%, except beside narrow peaks and in dips. Those at the Fermi level are averaged over about 0.1 eV, so beside a steep edge they take in its tail.", "The rest of the states lies in shells that aren't named, such as most elements' outer s, or in no orbital, as between the atoms. Most metals' empty p shells aren't projected on, so their neighbours' counts and shares take in part of that weight.", "These states are calculated without spin–orbit coupling, which would split In 5p."], "structure": {"cell": {"a": 3.144, "c": 13.467}, "sites": [["Pd", "2g", 0, 0, 0.1286], ["Pd", "2g", 0, 0, 0.3935], ["In", "1c", 0.5, 0.5, 0], ["In", "2h", 0.5, 0.5, 0.2591], ["Al", "1d", 0.5, 0.5, 0.5]], "relaxed_in": "r²SCAN", "starting_structure": "a calculated one from the Alexandria database"}, "values": {"filled_shells": {"Pd 4d": {"electrons_per_atom": 9.4, "centre_eV": -3.5, "lower_mark_eV": -5.2, "upper_mark_eV": -2.0}, "In 5s": {"electrons_per_atom": 1.0, "centre_eV": -6.83, "lower_mark_eV": -9.2, "upper_mark_eV": -2.3}, "In 5p": {"electrons_per_atom": 2.1, "centre_eV": -3.96, "lower_mark_eV": -7.9, "upper_mark_eV": -0.6}, "Al 3p": {"electrons_per_atom": 2.1, "centre_eV": -4.11, "lower_mark_eV": -7.6, "upper_mark_eV": -0.7}}, "states_at_the_fermi_level_per_eV_per_atom": 0.31, "mean_states_per_eV_per_atom_in_ranges_from_the_fermi_level": {"−1.5 to 0 eV": 0.39, "−0.3 to 0 eV": 0.33, "0 to 0.3 eV": 0.3, "0 to 1.5 eV": 0.24}, "shares_at_the_fermi_level_percent": {"In 5p": 37, "Pd 4d": 32, "Al 3p": 11, "In 5s": 9, "the rest": 10}, "states_at_the_fermi_level_per_eV_per_atom_of_its_element": {"Pd 4d": 0.2, "In 5s": 0.076, "In 5p": 0.3, "Al 3p": 0.27}}, "ground_state": {"method": "r²SCAN", "program": "our DFT code", "energy_above_hull_meV_per_atom": 23, "magnetic_order": "none"}, "notes_on_the_results": {"notes": ["Within 1.5 eV of the Fermi level the density of states, per eV and atom and averaged over about 0.1 eV, is highest (0.53) at −0.90 eV. Within 1.5 eV of the Fermi level it is lowest (0.19) at +1.20 eV."]}, "run_times": {"this_property": ["Our DFT code, r²SCAN single point with density of states (8 atoms, 363 k-points, 2,205-point k-mesh for the density of states): 11 s on 16 vCPUs (AMD EPYC)."]}}